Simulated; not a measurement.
{"formula": "LaCuZnAl2", "space_group": "Imm2", "property": "electric field gradients and quadrupole couplings", "method": {"name": "r²SCAN", "program": "dft", "known_error": "In our tests on 74 crystals, 83 quadrupole couplings of various elements lay typically 10% from the measured ones, and within 25% four times in five, though small ones can be far off."}, "notes": ["The gradients are for atoms at rest. Vzz is the tensor's principal value of largest size. A coupling is the size of eQVzz/h, for the isotope's tabulated quadrupole moment Q (Stone, IAEA, INDC(NDS)-0833, 2021). A site's number counts its element's sites in the structure's order.", "At La, Zn, Al1 and Al2, a coarser mesh of k-points may change the gradient by up to a quarter, or by 0.04 × 10²¹ V/m² where it is small."], "structure": {"cell": {"a": 4.283, "b": 4.319, "c": 10.522}, "sites": [["La", "2a", 0, 0, 0], ["Cu", "2a", 0, 0, 0.3745], ["Zn", "2b", 0, 0.5, 0.2518], ["Al", "2a", 0, 0, 0.6069], ["Al", "2b", 0, 0.5, 0.7562]], "relaxed_in": "r²SCAN", "starting_structure": "a calculated one from the Alexandria database"}, "values": {"sites": {"La": {"Vzz_1e21_V_per_m2": 7.31, "asymmetry": 0.12, "isotope": "139La", "quadrupole_coupling_size_MHz": 36.4, "highest_NQR_line_MHz": 7.79}, "Cu": {"Vzz_1e21_V_per_m2": 0.93, "asymmetry": 0.39, "Vzz_axis": "along c (towards a neighbouring Al)", "isotope": "63Cu", "quadrupole_coupling_size_MHz": 4.94, "highest_NQR_line_MHz": 2.53}, "Zn": {"Vzz_1e21_V_per_m2": -2.76, "asymmetry": 0.52, "isotope": "67Zn", "quadrupole_coupling_size_MHz": 8.14, "highest_NQR_line_MHz": 2.33}, "Al1": {"Vzz_1e21_V_per_m2": -0.21, "asymmetry": 0.22, "isotope": "27Al", "quadrupole_coupling_size_MHz": 0.741, "highest_NQR_line_MHz": 0.22}, "Al2": {"Vzz_1e21_V_per_m2": -1.65, "asymmetry": 0.68, "isotope": "27Al", "quadrupole_coupling_size_MHz": 5.85, "highest_NQR_line_MHz": 1.63}}}, "ground_state": {"method": "r²SCAN", "program": "dft", "energy_above_hull_meV_per_atom": 56, "magnetic_order": "none"}, "notes_on_the_results": {"notes": ["By Löwdin's projections, Cu's d orbitals hold 9.72 electrons, and dxy + dx²−y² − (dxz + dyz)/2 − dz² is +0.01, with z along the axis of Vzz. These counts move charge from anions to cations, so they compare only between sites with like neighbours, and to about 0.03 electron. A positive imbalance makes Vzz more positive, but uneven p orbitals, which aren't counted, often outweigh it."]}, "run_times": {"this_property": ["r²SCAN single point with electric field gradients (5 atoms, 4,000 k-points): 19 s on 16 vCPUs (AMD EPYC).", "r²SCAN single point with electric field gradients (5 atoms, 1,944 k-points): 42 s on 4 vCPUs (AMD EPYC).", "r²SCAN single point (5 atoms, 864 k-points): 23 s on 4 vCPUs (AMD EPYC).", "Together these used 9.4 vCPU-minutes."]}}